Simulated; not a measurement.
{"formula": "Mn3Au5", "space_group": "C2/m", "property": "Mössbauer parameters", "of": {"nucleus": "197Au"}, "method": {"name": "r²SCAN", "program": "dft", "known_error": "Those of linear gold(I) were 11 to 38% too small, and those of square-planar gold(III) up to 1.9 mm/s off, most of all where the measured one is near zero. These runs use the DFT code's usual PAW data, as the ground state did."}, "notes": ["The hyperfine field rests on the calculated magnetic order, leaves out its orbital and dipolar parts, which can be as large, and isn't given as a value. It has hardly been tested at this nucleus, and may be several times off.", "Spin–orbit coupling is left out, which can move the gradients at and beside Au. In our tests it moved some heavy elements' by next to nothing, and Bi's in Bi₂Se₃ by over half.", "The gradients are those of the magnetic state, whose order, uneven filling of the orbitals or slight distortion can give a site a gradient or an asymmetry that the structure's symmetry forbids.", "Where the asymmetry is near 1, the signs and Vzz's axis say little.", "The line was fitted to shifts from −1.47 to +2.45 mm/s, so one outside that range may be further off.", "The remaining notes are on the crystal's structure and ground state.", "r²SCAN can give a metal moments that are too large, or that the real one lacks, and can choose the wrong order.", "r²SCAN's large moments on Mn made several metals' volumes over 5% too large in our tests."], "caution": "The crystal's structure or ground state is in some doubt; see the notes after the results.", "values": {"sites": {"Au1": {"isomer_shift_mm_per_s": null, "quadrupole_splitting_mm_per_s": 1.26, "Vzz_1e21_V_per_m2": 11.7, "asymmetry": 0.33, "Vzz_axis": "at 85° to its shortest bond (to Au)", "contact_hyperfine_field_T": null}, "Au2": {"isomer_shift_mm_per_s": null, "quadrupole_splitting_mm_per_s": 1.23, "Vzz_1e21_V_per_m2": 10.1, "asymmetry": 0.99, "contact_hyperfine_field_T": null}, "Au3": {"isomer_shift_mm_per_s": null, "quadrupole_splitting_mm_per_s": -0.76, "Vzz_1e21_V_per_m2": -6.99, "asymmetry": 0.43, "Vzz_axis": "towards a neighbouring Au", "contact_hyperfine_field_T": null}}}, "structure": {"cell": {"a": 8.595, "b": 7.232, "c": 4.335, "beta": 94.04}, "sites": [["Mn", "2a", 0, 0, 0], ["Mn", "4i", 0.2671, 0, 0.4991], ["Au", "2b", 0, 0.5, 0], ["Au", "4e", 0.25, 0.25, 0], ["Au", "4h", 0, 0.221, 0.5]], "relaxed_in": "r²SCAN", "starting_structure": "a calculated one from the Alexandria database"}, "ground_state": {"method": "r²SCAN", "program": "dft", "energy_above_hull_meV_per_atom": 53, "magnetic_order": "antiferromagnetic"}, "notes_on_the_results": {"notes": ["The parameters are for atoms at rest. Velocities are for the γ ray of 77.3 keV. The splitting has the sign of eQVzz, for the ground level's tabulated quadrupole moment Q of +547 mb (Stone, IAEA, INDC(NDS)-0833, 2021). A site's number counts its element's sites in the structure's order.", "At Au1 the isomer shift comes out as +0.55 mm/s.", "At Au1 the calculation gives a contact hyperfine field of size 71.0 T.", "At Au2 the isomer shift comes out as +2.71 mm/s.", "At Au2 the asymmetry is so near 1 that the quadrupole splitting and Vzz have no sign.", "At Au2 the calculation gives a contact hyperfine field of zero.", "At Au3 the isomer shift comes out as +2.99 mm/s.", "At Au3 the calculation gives a contact hyperfine field of zero.", "By Löwdin's projections in the DFT code, Au1's d orbitals hold 9.75 electrons, and dxy + dx²−y² − (dxz + dyz)/2 − dz² is 0.00, with z along the axis of Vzz; Au2's d orbitals hold 9.72 electrons, and dxy + dx²−y² − (dxz + dyz)/2 − dz² is 0.00, with z along the axis of Vzz; Au3's d orbitals hold 9.71 electrons, and dxy + dx²−y² − (dxz + dyz)/2 − dz² is 0.00, with z along the axis of Vzz. These counts move charge from anions to cations, so they compare only between sites with like neighbours, and to about 0.03 electron. A positive imbalance makes Vzz more positive, but uneven p orbitals, which aren't counted, often outweigh it.", "The isomer shift is against a source in Pt, from the density at the nucleus by a straight line that is fitted to the measured shifts of 12 sites. It misses those by nearly a fifth of their range, so the shift isn't given as a value.", "The remaining notes are on the crystal's structure and ground state.", "The crystal's relaxation began in space group Cmmm with 8 atoms in the primitive cell, and didn't keep that symmetry.", "Another structure of this formula, one from Alexandria in space group P4/mmm, lies 51 meV per atom below the crystal."]}, "run_times": {"this_property": ["r²SCAN single point with electric field gradients (16 atoms, 9×9×9 k-mesh, spin-polarised): 2.2 min on 16 vCPUs (Intel Xeon).", "r²SCAN single point with electric field gradients on a coarser k-mesh as a check (16 atoms, 7×7×7 k-mesh, spin-polarised): 95 s on 16 vCPUs (Intel Xeon).", "r²SCAN single point (16 atoms, 7×7×7 k-mesh, spin-polarised): 67 s on 16 vCPUs (Intel Xeon).", "Together these used 79 vCPU-minutes."]}}